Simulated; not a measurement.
{"formula": "Dy2Zn(SO4)2(TeO3)2", "space_group": "P-1", "property": "relaxed structure and formation energy", "method": {"name": "r²SCAN", "program": "our DFT code", "known_error": "On compounds of trivalent lanthanides with 4f in the core in our tests, it missed measured volumes by 1.5% and five formation enthalpies by 0.1 eV per atom on average. Its competing phases and elements may have used one too. Put on one zero, their energies agreed within 0.13 meV per atom in nine of ten, but about one magnetic run in fifty ended in another state."}, "notes": ["A learned potential took the relaxation's first steps, and DFT finished it. No distortion of lower symmetry was looked for, except any that an order of spins or orbitals brings, so the crystal may be unstable against one.", "The values with spin–orbit coupling rest on a further run, with no atom moved. All the others leave it out.", "The hull is built from a list of measured and predicted phases of these elements, in the same method. Most of those were relaxed by a learned potential and then loosely by DFT, which in a few left the potential's cell as it was.", "A label such as O1 counts that element's sites, in the structure's order.", "Our list of phases has no other structure of this formula, so none was compared.", "Dy is calculated as trivalent, with its 4f electrons held in the core, so their moment and levels are left out. Its PAW file is pslibrary's, regenerated with an added f projector that was set by agreement with VASP.", "Holding 4f in the core leaves false steps in formation energy from one lanthanide to the next. In our tests against measurement, and relative to La₂O₃, the sesquioxides in plain r²SCAN are bound too weakly by 0.4 eV for each Pr, 0.25 for Nd and 0.1 for Sm, and too strongly by up to 0.1 for Tb to Er and 0.2 for Tm. Gd's and Lu's, with 4f in the valence, are 0.15 and 0.2 too weak on that scale. The steps are smaller in alloys. The energy above the hull mostly cancels these steps. A frozen 4f shell overstates the lanthanides' contraction. In our r²SCAN tests against measured cells, insulators' volumes were typically 2% too large with Pr or Nd and 1 to 2% too small with Dy to Tm, against 0.5% too large with Y, La or Lu.", "The gap in r²SCAN is usually too narrow, but the 4f levels that are left out, above all Pr's and Tb's, can really lie inside a wide gap, and make the real one narrower still.", "Its values with spin–orbit coupling are our DFT code's without it, plus the changes that VASP finds in r²SCAN, since our DFT code can't add it with our PAW files that hold 4f electrons in the core."], "structure": {"cell": {"a": 5.246, "b": 7.798, "c": 8.077, "alpha": 64.27, "beta": 73.23, "gamma": 85.52}, "sites": [["Dy", "2i", 0.0782, 0.2515, 0.5175], ["Zn", "1a", 0, 0, 0], ["Te", "2i", 0.4843, 0.7264, 0.1616], ["S", "2i", 0.2394, 0.7534, 0.7491], ["O", "2i", 0.1079, 0.5911, 0.7524], ["O", "2i", 0.1323, 0.7705, 0.9302], ["O", "2i", 0.1784, 0.924, 0.587], ["O", "2i", 0.2491, 0.5601, 0.395], ["O", "2i", 0.2489, 0.9231, 0.1676], ["O", "2i", 0.2789, 0.1937, 0.7473], ["O", "2i", 0.4708, 0.2675, 0.2861]], "relaxed_in": "r²SCAN", "before_relaxation": {"source": "a calculated one from the Materials Project", "space_group": "P-1", "cell": {"a": 5.289, "b": 7.921, "c": 8.186, "alpha": 63.9, "beta": 73.45, "gamma": 85.37}, "sites": [["Dy", "2i", 0.0814, 0.2532, 0.5154], ["Zn", "1a", 0, 0, 0], ["Te", "2i", 0.4842, 0.7271, 0.1627], ["S", "2i", 0.2391, 0.7538, 0.7497], ["O", "2i", 0.1103, 0.592, 0.7524], ["O", "2i", 0.1307, 0.7695, 0.9299], ["O", "2i", 0.1779, 0.9237, 0.5878], ["O", "2i", 0.2482, 0.5604, 0.3955], ["O", "2i", 0.2489, 0.9233, 0.168], ["O", "2i", 0.2751, 0.1949, 0.7476], ["O", "2i", 0.4715, 0.2681, 0.2827]]}}, "values": {"formation_energy_eV_per_atom": -2.089, "energy_above_hull_meV_per_atom": 0, "band_gap_eV": 4.59, "gap_is_direct": false, "least_direct_gap_eV": 4.82, "density_g_per_cm3": 5.45, "volume_Å3_per_atom": 13.55, "magnetic_order_without_4f_moments": "none", "formation_energy_with_spin_orbit_eV_per_atom": -2.082, "band_gap_with_spin_orbit_eV": 4.54, "least_direct_gap_with_spin_orbit_eV": 4.78, "dimensions_of_bonding": 3, "is_polar": false, "nearest_neighbours_Å": {"S–O": 1.47, "Te–O": 1.88, "Zn–O": 2.02, "Dy–O": 2.25}, "neighbours": {"Dy": "8 O at 2.25 to 2.52 Å", "Zn": "6 O (2 at 2.02, 2 at 2.11 and 2 at 2.13 Å) [ZnO₆ octahedron, angles 84 to 96°]", "Te": "3 O (2 at 1.88 and 1 at 1.90 Å) [TeO₃ trigonal pyramid]", "S": "4 O (2 at 1.47, 1 at 1.48 and 1 at 1.50 Å)", "O1 and O7": "1 S at 1.47 to 1.48 Å and 1 Dy at 2.32 to 2.43 Å", "O2": "1 S at 1.47 Å and 1 Zn at 2.11 Å (S–O–Zn 134°)", "O3": "1 S at 1.50 Å and 2 Dy at 2.41 and 2.52 Å", "O4": "1 Te at 1.88 Å and 2 Dy at 2.31 and 2.33 Å", "O5 and O6": "1 Te at 1.88 to 1.90 Å, 1 Zn at 2.02 to 2.13 Å and 1 Dy at 2.25 to 2.47 Å"}, "shortest_distances_of_other_pairs_Å": {"Dy–Zn": 3.43, "Dy–Dy": 3.8}, "lowest_mixture_of_other_formulas": [{"formula": "Dy4(Te4O10)(SO4)4", "space_group": "P-1", "share_of_atoms": 0.905, "formation_energy_eV_per_atom": -2.112, "structure_is_by_analogy": true}, {"formula": "ZnO", "space_group": "P6_3mc", "share_of_atoms": 0.095, "formation_energy_eV_per_atom": -1.636, "structure_is_from": "the Materials Project"}], "energy_above_that_mixture_meV_per_atom": -22}, "notes_on_the_results": {"notes": ["Through its 8 O, Dy shares edges with 2 Dy, 1 Zn, 1 Te and 1 S, and corners with 2 Te and 2 S. Through its 6 O, Zn shares edges with 2 Dy, and corners with 4 Te and 2 S. Through its 3 O, Te shares an edge with 1 Dy, and corners with 2 Dy and 2 Zn. Through its 4 O, S shares an edge with 1 Dy, and corners with 2 Dy and 1 Zn.", "The formation energy is relative to hcp Dy (taken without spin, though weak 5d moments would lower that metal by about 20 meV per atom in r²SCAN with 4f frozen), hcp Zn, trigonal Te, orthorhombic S₈ and O₂ molecules.", "The relaxed crystal is itself among the listed phases, one from the Materials Project, and the Materials Project or the COD lists a sample in its space group.", "No moments survive from a start with parallel spins.", "The band gap is indirect, from the zone-boundary point k = (0, 0, 0.5) to the zone-boundary point k = (0.5, −0.5, 0). The least direct gap lies at a point near k = (0.2, 0.21, 0.42). Here k is in the reciprocal axes of the conventional cell.", "In VASP's r²SCAN, the gap with spin–orbit coupling is 4.54 eV, against 4.59 eV without it."]}, "run_times": {"relaxation_and_ground_state": ["The learned potential PET-OMat, first guess at the structure, which DFT may not use (21 atoms): 14 s on 4 vCPUs (AMD EPYC).", "Our DFT code, r²SCAN single point, 2 runs (21 atoms): 11 s (45 k-points, spin-polarised) and 16 s (140 k-points) on 16 vCPUs (AMD EPYC).", "Our DFT code, r²SCAN relaxation (21 atoms, 45 k-points, 7 steps): 20 s on 16 vCPUs (AMD EPYC).", "Our DFT code, r²SCAN single point with band energies, 3 runs (21 atoms, 45 k-points): from 9 s (bands at 15 k-points) to 21 s (bands at 150 k-points) on 16 vCPUs (AMD EPYC), summing to 40 s."]}}